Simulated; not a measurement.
{"formula": "Cu2TiTe3", "space_group": "C2/m", "property": "point defect", "of": {"defect": "Co on Cu's site", "site": ["Cu", "4i", 0.0456, 0, 0.1521]}, "method": {"name": "HSE06 supercell at one k-point, with the atoms held where r²SCAN left them after a search in PBEsol, and corrected for its size", "program": "VASP 6.6.1, with our DFT code for the band gap and the permittivities, and pydefect 0.10.1 for the correction", "known_error": "Twelve levels of V to Ni in five semiconductors, none an oxide or halide, lay 0.2 eV too near the valence band on average and up to 0.75; those tests had no host whose gap r²SCAN closes."}, "notes": ["Charges from +4 to −2 were calculated, in a supercell of 48 atoms whose images lie 10.8 Å apart. There, at one mean-value k-point, away from Γ, VASP relaxed 37 defect structures with PBEsol, and then, with r²SCAN, the best at each charge that the defect held. A relaxation stops, often at its first step in the second functional, once it is predicted to gain under 4 meV more in the first or 8 meV in the second, and that gain is counted. One that runs out of steps may have up to 50 meV left. The size correction (after Kumagai and Oba) uses a static permittivity of 14 to 35 by axis, from our DFT code's perturbation theory with r²SCAN. That functional gives this crystal next to no gap, so the permittivity is a rough one, from a coarse k-mesh that avoids the points of high symmetry. Of two sites it is on the one that is lowest at a charge of +2, by 0.22 eV in PBEsol. Its other charges were started only there, and on another site its levels may differ.", "VASP then ran HSE06 on two of the defect's structures and on the perfect cell, with the atoms held. Those are the states that were stable in r²SCAN or might become so, with any other spin that lay lowest in PBEsol but that neither of the two could hold, and the hybrid hasn't tested any other charge. The valence-band top is the perfect cell's highest level, moved by r²SCAN's step from its k-point to the true top, and the gap of 0.4 eV is HSE06's by our DFT code. Spin–orbit coupling is left out, and may narrow that gap by up to a few tenths of an eV.", "Where Co has a partly filled d or f shell, its levels are less sure, since its structures and spins come from semilocal functionals, and a hybrid too can misplace such a shell.", "Only the nearest neighbours are listed, so longer bonds may be left out.", "The remaining notes are on the crystal's structure and ground state.", "r²SCAN puts Cu's and Ag's filled d levels too high, so such a compound's gap is typically 0.6 to 1.1 eV too narrow, and can close."], "caution": "Some of these results are doubtful; see the notes after them.", "values": {"host_band_gap_eV": 0.4, "stable_charges": [0], "transition_levels": []}, "structure": {"cell": {"a": 19.987, "b": 4.003, "c": 7.179, "beta": 97.69}, "sites": [["Cu", "4i", 0.0456, 0, 0.1521], ["Cu", "4i", 0.2852, 0, 0.575], ["Ti", "4i", 0.3537, 0, 0.9393], ["Te", "4i", 0.0859, 0, 0.8317], ["Te", "4i", 0.2481, 0, 0.2117], ["Te", "4i", 0.4158, 0, 0.6369]], "relaxed_in": "r²SCAN", "starting_structure": "a measured one from the Crystallography Open Database"}, "ground_state": {"method": "r²SCAN", "program": "our DFT code", "energy_above_hull_meV_per_atom": 0, "magnetic_order": "none"}, "notes_on_the_results": {"notes": ["The defect is neutral at every Fermi level, with no level found in the gap. No positive state was found to be stable in the gap. No negative state was found to be stable in the gap (though the crossing (0/−1) lies only 0.10 eV inside the conduction band).", "Counting from the valence-band top, the study from r²SCAN's energies, in the same gap, has no level in the gap.", "At a charge of 0, with two unpaired electrons and 80% of the atoms' spin on one Co, it has 4 Te at 2.54 to 2.68 Å, 1 Cu at 2.63 Å and 2 Ti at 2.88 Å, where Cu had 4 Te at 2.54 to 2.65 Å, 1 Cu at 2.65 Å and 2 Ti at 2.97 Å.", "At a charge of −1, HSE06 leaves a force of 0.7 eV/Å, net of any in the perfect cell, on an atom of a localised state that misses being stable by 0.10 eV, so that state might gain up to some tenths of an eV by relaxing.", "In r²SCAN the crystal's bands meet or nearly do, so its step to the valence-band top is rough.", "The remaining notes are on the crystal's structure and ground state.", "Spin–orbit coupling takes the ground state's density of states at the Fermi level from 0.03 to 0.06 per eV per atom."]}, "run_times": {"this_property": ["Our DFT code, r²SCAN single point (12 atoms, 36 k-points): 7 s on 4 vCPUs (Intel Xeon 6975P-C).", "Our DFT code, HSE06 single point with band energies, 4 runs (12 atoms, 64 k-points): from 3.5 min (bands at 11 k-points) to 7.4 min (bands at 9 k-points) on 16 vCPUs, summing to 22 min.", "Our DFT code, HSE06 single point (12 atoms, 64 k-points): 2.6 min on 16 vCPUs (AMD EPYC).", "Our DFT code, r²SCAN single point with band energies (12 atoms, 80 k-points, bands at 4 k-points): 19 s on 4 vCPUs (AMD EPYC).", "Our DFT code, r²SCAN DFPT permittivity and Born charges with their ground state (12 atoms, 36 k-points): 3.2 min on 16 vCPUs (AMD EPYC).", "Our DFT code, r²SCAN DFPT Γ-point phonons with their ground state (12 atoms, 36 k-points): 15 min on 16 vCPUs (AMD EPYC).", "pydefect, finite-size charge corrections, 40 runs: 2 to 3 s each on 4 vCPUs (AMD EPYC), summing to 1.9 min.", "Its runs, timed or not, include those on the perfect crystal, and the semilocal search for the defect's structures."]}}